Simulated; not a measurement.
{"formula": "Cu2CoO3", "space_group": "Pmmn", "property": "electric field gradients and quadrupole couplings", "method": {"name": "r²SCAN+U (U = 2.3 eV on Co)", "program": "dft", "known_error": "In our tests on 74 crystals, none a known magnet or with a U, 83 quadrupole couplings lay typically 10% from the measured ones, but small ones can be far off, and in four salts with nearly degenerate d orbitals Fe's Mössbauer splittings were mostly 1.6 to 3 times too large."}, "notes": ["The gradients are for atoms at rest. Vzz is the tensor's principal value of largest size. A coupling is the size of eQVzz/h, for the isotope's tabulated quadrupole moment Q (Stone, IAEA, INDC(NDS)-0833, 2021). A site's number counts its element's sites in the structure's order.", "The gradients are those of the magnetic state, whose order, uneven filling of the orbitals or slight distortion can give a site a gradient or an asymmetry that the structure's symmetry forbids. Where it makes a site's atoms differ, the largest is given. An NQR line leaves out the hyperfine field of that order, which would split it.", "The remaining notes are on the crystal's structure and ground state.", "r²SCAN binds monovalent Cu in oxides too weakly against divalent Cu and the metal, by about 0.1 eV for each Cu atom in our test against measurement. So it makes Cu₂O unstable against CuO and Cu, though the real one is stable.", "A non-collinear magnetic order, of which none was calculated, may be lower.", "r²SCAN+U can choose the wrong magnetic order, or give one to a crystal that really has none."], "caution": "Some of these results are doubtful; see the notes after them.", "values": {"sites": {"Cu": {"Vzz_1e21_V_per_m2": -6.1, "asymmetry": 0.32, "Vzz_axis": "at 87° to its shortest bond (to O)", "isotope": "63Cu", "quadrupole_coupling_size_MHz": 32.4, "highest_NQR_line_MHz": 16.5}, "Co": {"Vzz_1e21_V_per_m2": -8.21, "asymmetry": 0.15, "isotope": "59Co", "quadrupole_coupling_size_MHz": 83.4, "highest_NQR_line_MHz": 17.8}, "O1": {"Vzz_1e21_V_per_m2": 2.6, "asymmetry": 0.12, "isotope": "17O", "quadrupole_coupling_size_MHz": 1.61, "highest_NQR_line_MHz": 0.482}, "O2": {"Vzz_1e21_V_per_m2": 4.61, "asymmetry": 0.91, "isotope": "17O", "quadrupole_coupling_size_MHz": 2.85, "highest_NQR_line_MHz": 0.765}}}, "structure": {"origin_choice": 2, "cell": {"a": 3.939, "b": 9.548, "c": 3.236}, "sites": [["Cu", "4e", 0.25, 0.5845, 0.1773], ["Co", "2a", 0.25, 0.25, 0.3353], ["O", "2b", 0.25, 0.75, 0.5088], ["O", "4e", 0.25, 0.0922, 0.8829]], "relaxed_in": "r²SCAN+U (U = 2.3 eV on Co)", "starting_structure": "a measured one from the Crystallography Open Database"}, "ground_state": {"method": "r²SCAN+U", "program": "dft", "energy_above_hull_meV_per_atom": 43, "magnetic_order": "antiferromagnetic"}, "notes_on_the_results": {"notes": ["By Löwdin's projections, Cu's d orbitals hold 9.35 electrons, and dxy + dx²−y² − (dxz + dyz)/2 − dz² is −0.52, with z along the axis of Vzz. These counts move charge from anions to cations, so they compare only between sites with like neighbours, and to about 0.03 electron. A positive imbalance makes Vzz more positive, but uneven p orbitals, which aren't counted, often outweigh it.", "Where the asymmetry is near 1, Vzz's sign and axis say little.", "The remaining notes are on the crystal's structure and ground state.", "The electrons with a U may settle in several states, and this is the lowest that a search found in this cell.", "The crystal has moments on Cu, which has no U, and in our tests on such compounds the gap in r²SCAN+U was typically a third of HSE06's."]}, "run_times": {"this_property": ["r²SCAN+U single point with electric field gradients (24 atoms, 144 k-points, spin-polarised): 27 s on 16 vCPUs (AMD EPYC).", "r²SCAN+U single point (24 atoms, 144 k-points, spin-polarised): 29 s on 16 vCPUs (AMD EPYC).", "Together these used 15 vCPU-minutes."]}}